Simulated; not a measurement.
{"formula": "La3RhSi2", "space_group": "Pnma", "property": "relaxed structure and formation energy", "method": {"name": "r²SCAN", "program": "dft", "known_error": "On alloys and other crystals with few anions or none in our tests, it missed measured formation enthalpies by 0.05 eV per atom and volumes by 1.5% on average. Its competing phases and elements may have used any of our builds. Put on one zero, their energies agreed within 0.13 meV per atom in nine of ten, but about one magnetic run in fifty ended in another state."}, "notes": ["The hull is built from a list of measured and predicted phases of these elements, in the same method. Most of those were relaxed by a learned potential and then loosely by DFT, which in a few left the potential's cell as it was.", "In our tests the cohesive energies of 22 transition metals missed by 0.4 eV per atom on average, and a compound carries its elements' errors in proportion.", "The states at the Fermi level are averaged over about 0.1 eV.", "A label such as La1 counts that element's sites, in the structure's order.", "The formation energy is relative to double hcp La, fcc Rh and diamond Si.", "Our list of phases has no other structure of this formula, so none was compared."], "structure": {"cell": {"a": 12.226, "b": 4.41, "c": 11.64}, "sites": [["La", "4c", 0.0561, 0.25, 0.1244], ["La", "4c", 0.2209, 0.25, 0.7997], ["La", "4c", 0.3817, 0.25, 0.0534], ["Rh", "4c", 0.1275, 0.25, 0.3599], ["Si", "4c", 0.2998, 0.25, 0.4922], ["Si", "4c", 0.4773, 0.25, 0.8133]], "relaxed_in": "r²SCAN", "before_relaxation": {"source": "a calculated one from the Alexandria database", "space_group": "Pnma", "cell": {"a": 12.16, "b": 4.377, "c": 11.734}, "sites": [["La", "4c", 0.0554, 0.25, 0.1242], ["La", "4c", 0.2174, 0.25, 0.8008], ["La", "4c", 0.3816, 0.25, 0.0551], ["Rh", "4c", 0.1295, 0.25, 0.3633], ["Si", "4c", 0.3016, 0.25, 0.4946], ["Si", "4c", 0.4759, 0.25, 0.8133]]}}, "values": {"formation_energy_eV_per_atom": -0.852, "energy_above_hull_meV_per_atom": 0, "cohesive_energy_eV_per_atom": 5.28, "band_gap_eV": 0.0, "states_at_fermi_level_per_eV_per_atom": 0.22, "unenhanced_sommerfeld_coefficient_mJ_per_K2_per_mol_of_atoms": 0.52, "density_g_per_cm3": 6.09, "volume_Å3_per_atom": 26.15, "magnetic_order": "none", "dimensions_of_bonding": 3, "is_polar": false, "nearest_neighbours_Å": {"Rh–Si": 2.61, "La–Rh": 2.88, "La–Si": 3.03}, "neighbours": {"La1": "1 Rh at 2.88 Å, 5 Si (2 at 3.14, 2 at 3.21 and 1 at 3.42 Å) and 2 La at 3.89 Å", "La2": "2 Rh at 2.97 Å, 5 Si (4 at 3.14 to 3.26 and 1 at 3.71 Å) and 3 La (1 at 3.55 and 2 at 3.83 Å)", "La3": "5 Si (1 at 3.03, 2 at 3.20 and 2 at 3.21 Å), 3 Rh (2 at 3.15 and 1 at 3.17 Å) and 5 La (1 at 3.55, 2 at 3.83 and 2 at 3.84 Å)", "Rh": "3 Si at 2.61 Å and 6 La at 2.88 to 3.17 Å", "Si1": "1 Rh at 2.61 Å and 8 La at 3.15 to 3.71 Å", "Si2": "2 Rh at 2.61 Å (115° apart) and 7 La at 3.03 to 3.26 Å"}, "lowest_mixture_of_other_formulas": [{"formula": "LaRhSi", "space_group": "P2_13", "share_of_atoms": 0.375, "formation_energy_eV_per_atom": -1.054, "structure_is_from": "the Materials Project"}, {"formula": "La5RhSi2", "space_group": "Pnma", "share_of_atoms": 0.333, "formation_energy_eV_per_atom": -0.703, "structure_is_by_analogy": true}, {"formula": "La4Si3", "space_group": "I-43d", "share_of_atoms": 0.292, "formation_energy_eV_per_atom": -0.762, "structure_is_by_analogy": true}], "energy_above_that_mixture_meV_per_atom": 0}, "notes_on_the_results": {"notes": ["DFT reaches this structure both by itself and after a learned potential has taken the relaxation's first steps. No distortion of lower symmetry was looked for, except any that an order of spins or orbitals brings, so the crystal may be unstable against one.", "No lower state came from starting with parallel spins.", "It has no gap, as the valence and conduction bands overlap, by at least 0.22 eV."]}, "run_times": {"relaxation_and_ground_state": ["The learned potential PET-MAD, first guess at the structure, which DFT may not use (24 atoms): 19 s on 4 vCPUs (AMD EPYC).", "r²SCAN single point, 2 runs (24 atoms, 20 k-points, spin-polarised): 71 to 76 s each on 4 vCPUs (Intel Xeon).", "r²SCAN single point, 4 runs (24 atoms): from 7 s (72 k-points, light settings) to 30 s (144 k-points) on 16 vCPUs, summing to 79 s.", "r²SCAN relaxation, 2 runs (24 atoms): 13 s (24 k-points, 5 steps) and 36 s (72 k-points, 8 steps) on 16 vCPUs (AMD EPYC).", "r²SCAN single point with band energies, 3 runs (24 atoms, 84 k-points): from 15 s (bands at 14 k-points) to 58 s (bands at 74 k-points) on 16 vCPUs, summing to 93 s.", "Together these used 70 vCPU-minutes."]}}